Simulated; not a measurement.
{"material": "amorphous Al₉₃Si₇ oxide", "nominal_atomic_percent": {"Al": 36.69, "O": 60.55, "Si": 2.76}, "how_its_cells_were_made": "The learned potential PET-MAD-S 1.6 cooled 6 melts of about 99 atoms (starting temperature 3100 to 3400 K) at 69 to 75 K/ps, with its pressure corrected to DFT's, to 45% of their starting temperature, and then to 300 K in a few ps. VASP, in r²SCAN+rVV10 without spin, then relaxed each glass's atoms and volume at 0 K. Springs kept the hot anions from pairing. So fast a quench leaves more disorder than a real glass has, and the composition may really crystallise or unmix.", "cell": "Number 6 of 6. One cell's values scatter about the glass's.", "atoms_in_the_cell": {"Al": 36, "O": 60, "Si": 3}, "structure": {"method": "A learned potential's quench, last relaxed in r²SCAN+rVV10 by our DFT code.", "cubic_cell_side_angstrom": 10.289, "positions_angstrom": {"Al": [[8.31, 9.76, 2.84], [10.18, 0.96, 8.0], [2.73, 0.43, 7.22], [1.55, 1.88, 4.76], [8.3, 5.3, 7.94], [2.77, 6.42, 0.85], [5.78, 3.81, 3.5], [5.93, 0.27, 7.09], [4.06, 3.51, 0.69], [9.3, 0.41, 0.45], [3.78, 9.35, 1.26], [2.44, 4.81, 6.44], [9.67, 3.76, 0.02], [7.51, 2.72, 8.55], [7.72, 5.34, 1.85], [2.77, 4.37, 3.44], [6.12, 7.32, 2.68], [1.2, 9.72, 2.4], [8.74, 0.45, 5.47], [0.07, 5.27, 2.91], [8.66, 8.64, 8.23], [2.98, 7.09, 3.88], [5.62, 4.69, 6.59], [2.02, 3.05, 8.87], [1.17, 2.46, 1.69], [0.83, 6.08, 8.6], [1.18, 8.74, 9.49], [4.87, 1.38, 9.45], [3.63, 9.54, 4.49], [9.84, 3.54, 5.51], [7.12, 2.5, 1.19], [6.72, 9.72, 0.52], [7.95, 5.44, 4.95], [6.29, 1.02, 4.58], [3.84, 1.75, 2.92], [5.13, 6.5, 10.25]], "O": [[3.25, 8.13, 5.61], [2.48, 0.46, 5.47], [0.64, 8.36, 5.7], [7.77, 6.97, 8.22], [9.27, 4.48, 4.1], [1.17, 3.46, 0.07], [6.04, 6.4, 6.36], [5.49, 2.08, 3.5], [4.32, 0.51, 7.87], [6.7, 8.97, 7.35], [10.0, 1.72, 5.36], [9.0, 9.15, 4.39], [9.78, 9.63, 1.84], [1.57, 1.59, 7.87], [1.28, 3.57, 5.67], [4.37, 4.28, 2.56], [8.76, 4.52, 6.46], [1.68, 4.52, 8.08], [1.16, 3.87, 2.8], [4.11, 7.65, 0.9], [7.34, 6.23, 3.37], [6.45, 1.35, 8.62], [7.62, 0.81, 1.21], [6.44, 4.3, 5.03], [6.92, 8.83, 2.12], [7.87, 3.43, 10.18], [2.78, 5.55, 4.78], [7.83, 0.81, 3.83], [1.81, 6.53, 7.09], [8.69, 6.91, 5.65], [5.48, 2.44, 0.62], [5.14, 10.2, 5.31], [8.09, 9.4, 9.77], [9.23, 10.03, 7.1], [3.64, 2.67, 9.36], [4.65, 7.61, 3.52], [9.4, 5.08, 1.41], [3.91, 5.21, 0.14], [6.46, 6.34, 1.07], [7.12, 3.78, 2.37], [3.04, 2.7, 4.15], [2.07, 9.45, 0.78], [9.63, 5.12, 9.05], [0.2, 0.01, 9.48], [10.26, 6.93, 3.51], [2.21, 8.69, 3.41], [2.98, 2.32, 1.51], [10.2, 7.8, 8.55], [2.3, 6.06, 2.46], [9.2, 2.32, 8.38], [6.78, 4.25, 7.96], [5.03, 10.1, 0.2], [2.11, 9.12, 7.83], [5.21, 7.23, 8.72], [4.01, 0.0, 2.8], [1.69, 6.98, 9.93], [4.04, 4.18, 6.76], [9.81, 2.06, 1.03], [1.26, 1.1, 3.02], [7.15, 1.2, 6.13]], "Si": [[1.95, 8.03, 6.56], [6.3, 7.41, 7.57], [9.74, 7.74, 4.8]]}}, "density": {"method": "The volume that VASP's r²SCAN+rVV10 gave after the learned potential's quench.", "known_error": "It was 4% from the measured density (root mean square) in 45 oxide glasses and dense films.", "g_per_cm3": 3.07}, "thermal_conductivity": {"method": "Calculated by the harmonic theory of Allen and Feldman, in r²SCAN+rVV10 without spin, by our plane-wave PAW DFT code. That relaxed the cell's atoms again at its volume, to 0.003 eV/Å, and found its force constants by perturbation theory, at 500 eV and Γ. They were interpolated to 4×4×4 wavevectors, with the long-ranged forces of the Born charges. A mode's diffusivity sums its couplings to the others by the heat flux, and we gave that sum's delta function a Gaussian's standard deviation of 1.6 meV, which is four spacings of the lower half of the modes. The modes have Bose–Einstein statistics, and the structure is frozen at every temperature. Anharmonicity, the long free paths of sound waves, any electrons' heat and a film's interfaces are left out.", "known_error": "It usually reads low, and it failed its check on films. For about 55 bulk oxide glasses at room temperature, it gave a median 0.8 of the measured value, and 0.65 to 1.1 for eight in ten. About a quarter of those were measured as diffusivities, which we multiplied by our own heat capacities. For 19 oxide and nitride films the median was 0.8 too, but that range was 0.5 to 1.6, and it predicted the changes between one laboratory's films no better than assuming none. In–Zn and In–Ga–Zn oxides read 0.45 to 0.75, and no oxide of Hf or Zr could be checked. Other temperatures are nearly unchecked, and the cold values can be much lower still, as Si₃N₄'s was at 100 K.", "cautions": ["Some of these results are doubtful; see the notes after them."], "at_300_k_w_per_m_k": 1.46, "along_x_y_and_z_at_300_k_w_per_m_k": [1.48, 1.5, 1.42], "by_temperature_w_per_m_k": {"100 K": 0.561, "150 K": 0.888, "200 K": 1.14, "250 K": 1.33, "300 K": 1.46, "400 K": 1.64, "500 K": 1.74, "600 K": 1.81}, "notes_on_the_results": {"cautions": ["In this cell, halving or doubling the Gaussian changes the value at 100 K by 11%."]}}, "dielectric_response": {"method": "Perturbation theory in r²SCAN+rVV10 by our DFT code, on a shifted 2×2×2 mesh, with the ions' part from the harmonic modes at Γ. One soft mode can dominate that part in a cell.", "known_error": "These weren't themselves checked against measurements. In 356 oxide cells both constants were a median 2% above those of a method in VASP, whose static constant erred by about 25% against measured oxides. That one was 1.6 to 1.8 times too high for five of nine films with much La or Zr, and only 0.4 to 0.6 of the four highest measured constants, those of Nb₂O₅, SrTa₂O₆, LaLuO₃ and a bismuth borate.", "electronic_dielectric_constant": 2.76, "static_dielectric_constant": 9.36, "mean_born_charges_e": {"Al": 2.76, "O": -1.81, "Si": 3.16}}, "run_times": ["r²SCAN+rVV10 relaxation, perturbation theory with a field and Allen–Feldman sums in our DFT code (99 atoms): 320 s on 16 vCPUs (AMD EPYC)."]}